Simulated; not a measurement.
{"formula": "Sr3LaZnRuO8", "space_group": "Amm2", "property": "refractive index and optical absorption", "method": {"name": "r²SCAN by independent particles, moved to HSE06's gap, without excitons, local fields, phonons or spin–orbit coupling", "program": "dft", "known_error": "We have no test on magnets, and in our tests on 54 other crystals with direct gaps over 1.2 eV, it missed the refractive index measured below the gap by 3% on average."}, "notes": ["In a magnet one shift for all transitions is crude, and those within an ion's own shell, which colour many such crystals, are missing. r²SCAN misplaces the f levels of La, so the transitions from or to them are unreliable.", "The onsets share the error of HSE06's gap. In our one test on a magnet of a 4d or 5d metal HSE06's gap was about 2 eV wider than the measured one, and in 44 magnetic insulators of 3d metals it missed by 0.7 eV on average.", "The remaining notes are on the crystal's structure and ground state.", "r²SCAN can choose the wrong magnetic order, or give one to a crystal that really has none."], "caution": "Some of these results are doubtful; see the notes after them.", "structure": {"cell": {"a": 5.56, "b": 5.541, "c": 12.577}, "sites": [["Sr", "2a", 0, 0, 0], ["Sr", "2a", 0, 0, 0.2842], ["Sr", "2b", 0.5, 0, 0.4975], ["La", "2b", 0.5, 0, 0.7844], ["Zn", "2b", 0.5, 0, 0.1411], ["Ru", "2a", 0, 0, 0.6394], ["O", "2a", 0, 0, 0.4828], ["O", "2a", 0, 0, 0.8019], ["O", "2b", 0.5, 0, 0.3087], ["O", "2b", 0.5, 0, 0.9638], ["O", "8f", 0.2454, 0.2427, 0.643]], "relaxed_in": "r²SCAN", "starting_structure": "a calculated one from the Materials Project"}, "values": {"refractive_index_at_long_wavelengths": 2.17, "electronic_permittivity": 4.71, "refractive_index_at_589_nm": 2.29, "refractive_index_at_589_nm_by_polarisation": {"along a": 2.31, "along b": 2.3, "along c": 2.26}, "birefringence_at_long_wavelengths": 0.034, "birefringence_at_589_nm": 0.05, "abbe_number": null, "onset_of_direct_absorption_at_1_per_μm_eV": 2.67, "onset_above_band_gap_eV": 0.13, "onset_of_direct_absorption_at_10_per_μm_eV": 2.93, "direct_absorption_at_589_nm_per_μm": 0, "efficiency_of_an_ideal_solar_cell_0.5_μm_thick_by_direct_absorption_percent": 8.7}, "ground_state": {"method": "r²SCAN", "program": "dft", "energy_above_hull_meV_per_atom": 5, "magnetic_order": "antiferromagnetic"}, "notes_on_the_results": {"notes": ["Every transition is moved up by 1.14 eV, which makes the least direct gap 2.65 eV, as in HSE06. The band gap in HSE06 is 2.54 eV, and without phonons nothing is absorbed between the two.", "The transition across r²SCAN's least direct gap is weak: its Kane energy 2|p|²/m is 0.03 eV, as a mean over polarisations (0.00 along a, 0.01 along b and 0.07 along c). No transition at that point up to 3.0 eV higher has a mean Kane energy of 1 eV.", "Some polarisation reaches 1 per μm at 2.65 eV, and at 2.81 eV all of them do, a spread of 0.16 eV. By axis, it is first reached at 2.79 eV along a, 2.81 eV along b and 2.65 eV along c.", "Up to 10 eV, the mean ε₂, smoothed, has 5 peaks, of which the lowest in energy and the most prominent are 2.2 at 3.6 eV, 3.0 at 5.5 eV, 4.7 at 7.0 eV and 4.9 at 8.7 eV.", "The mean index rises by 0.1515 from 656 to 486 nm, for an Abbe number of 8.5, which doesn't count, since the crystal absorbs at or near those wavelengths.", "Sunlight (AM1.5G) offers 5.7 mA/cm² above the band gap of 2.54 eV, of which a film 500 nm thick on a mirror, with no reflection at its front, absorbs 4.2 by direct transitions. With only the radiative loss of a perfect absorber with that gap, a film's efficiency would be 8.7%.", "The order of its spins splits polarisations that the given structure makes alike, so the spread of the onsets is unsure, and the birefringence may owe something to that order.", "The remaining notes are on the crystal's structure and ground state.", "Without a U, the gap in r²SCAN of a compound with moments on an open d shell can be several times too narrow.", "The ground state leaves out spin–orbit coupling, which is strong on Ru, and can change or remove the moments, and with them the order and any gap."]}, "run_times": {"this_property": ["HSE06 single point with band energies (28 atoms, 18 k-points, bands at 5 k-points, spin-polarised): 98 s on 16 vCPUs (AMD EPYC).", "r²SCAN single point with independent-particle optics, 2 runs (28 atoms, 150 k-points, spin-polarised): 1.7 min (1 k-point for the optics, 104 empty bands) and 32 min (148 empty bands) on 16 vCPUs (AMD EPYC).", "Together these used 9.4 vCPU-hours."]}}